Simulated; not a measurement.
{"formula": "TaVO4", "space_group": "P2/c", "property": "pair of antisites", "of": {"defect": "Ta and V on each other's sites", "charge": 0}, "method": {"name": "r²SCAN+U (U = 1 eV on V) supercell, relaxed in a fixed cell", "program": "dft", "known_error": "It wasn't checked against measurement; in our tests larger cells changed it by up to 0.52 eV, and may change it by more where the two atoms aren't neighbours or leave their sites."}, "notes": ["Two nearby atoms of unlike elements, from among Ta and V, were exchanged in an antiferromagnetic supercell of 96 atoms that repeats every 10.8 Å, and all atoms were relaxed in the fixed cell.", "Only the neutral defect was calculated, though in a crystal with a gap a charged one may cost less.", "The values leave out spin–orbit coupling.", "The remaining notes are on the crystal's structure and ground state.", "In our tests on oxides, the gap in r²SCAN with a U missed measured ones by 0.5 eV on average, and was about as often too wide as too narrow.", "r²SCAN+U can choose the wrong magnetic order, or give one to a crystal that really has none."], "caution": "Some of these results are doubtful; see the notes after them.", "values": {"energy_to_exchange_two_nearby_atoms_eV": 0.67}, "structure": {"cell": {"a": 4.642, "b": 5.591, "c": 5.062, "beta": 91.29}, "sites": [["Ta", "2e", 0, 0.1758, 0.25], ["V", "2f", 0.5, 0.6532, 0.25], ["O", "4g", 0.224, 0.1158, 0.5813], ["O", "4g", 0.2688, 0.3832, 0.091]], "relaxed_in": "r²SCAN+U (U = 1 eV on V)", "starting_structure": "a calculated one from the Alexandria database"}, "ground_state": {"method": "r²SCAN+U", "program": "dft", "energy_above_hull_meV_per_atom": 0, "magnetic_order": "antiferromagnetic"}, "notes_on_the_results": {"notes": ["The cheapest pair is Ta–V (3.60 Å), whose exchange takes 0.67 eV.", "The mean distance to the atoms that were nearest to each site goes from 2.00 to 2.03 Å with V on Ta's site (6 O, which end at 1.92 to 2.10 Å) and from 2.02 to 1.99 Å with Ta on V's site (6 O, which end at 1.88 to 2.10 Å).", "The exchanged atoms' moments: V −1.5 μB, against −1.5 on its own site. Each is counted in a sphere whose size follows the atom's shortest bond, so part of a change can come from that. The crystal's gap in r²SCAN+U is 1.52 eV, and the swap leaves 1.0 electrons in it, about 0.4 eV above the valence band. Further filled levels lie up to about 0.2 eV above the valence band.", "With a U, electrons can settle in several states. Those beside the swap weren't fully searched, and no start moved an electron between atoms, so a lower state may have been missed.", "A learned potential (PET-OMat) gave DFT its first guesses, and found no other low minimum by pushing the atoms around this pair, leaving aside any in which it goes back. Also relaxed: Ta–V (3.53 Å), 0.16 eV higher; Ta–V (3.54 Å), 0.21 eV higher; Ta–V (3.73 Å), 0.38 eV higher."]}, "run_times": {"this_property": ["The learned potential PET-OMat, relaxations of a supercell with an antisite pair (96 atoms, 4 defect positions): 74 s on 16 vCPUs (AMD EPYC).", "r²SCAN+U relaxation in a fixed cell, 7 runs (96 atoms, 9 k-points, spin-polarised): from 2.3 min (5 steps) to 7.3 min (6 steps) on 16 vCPUs, summing to 33 min.", "r²SCAN+U single point, 14 runs (spin-polarised): from 9 s (24 atoms, 64 k-points) to 4.0 min (96 atoms, 9 k-points) on 16 vCPUs, summing to 34 min.", "r²SCAN+U single point (24 atoms, 36 k-points, spin-polarised): 35 s on 4 vCPUs (Intel Xeon).", "Together these used 18 vCPU-hours.", "Its runs, timed or not, include those on the perfect crystal."]}}